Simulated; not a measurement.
{"material": "amorphous Si₅₆N₄₄ at 2.637 g/cm³", "family": "covalent amorphous films", "design": {"base": "Si", "second": "N", "second_percent": 44, "third": null, "third_percent": 0, "fourth": null, "fourth_percent": 0, "packing": 94}, "nominal_atomic_percent": {"N": 44.0, "Si": 56.0}, "method": "One cell of this glass, which learned potentials quenched from the melt and DFT then relaxed. One cell's values scatter about the glass's. Springs hindered gas molecules from forming while it was hot, and where there is Si they also hinder any O from bonding to C or H. The density is an input. So fast a quench leaves far more dangling bonds than a real film has, and the composition may really crystallise or unmix. VASP then calculated the cells in r²SCAN+rVV10 at one k-point, without spin. A cell counts as relaxed if no force is over 0.15 eV/Å. A learned potential proposes how the ions follow a strain or a field, and directions in which it slides are pinned. That can leave one cell's modulus a fifth too high. The moduli are Voigt's averages, an upper bound. Neighbours are counted within 0.4 Å of the sum of their covalent radii but not across four-membered rings, and their means are over the atoms other than hydrogen. The mean bond length averages each kind of bond's median, and leaves out bonds to hydrogen. The formation energy is from the elements' crystals and molecules, whose runs had their own cutoff and k-meshes, with no correction. The electrons' responses are plain r²SCAN's. The spectrum is of independent electrons on a finer mesh, with the empty bands raised by HSE06's shift. The index is at 633 nm, from ε∞ in a finite field, with that spectrum's dispersion. A defect's absorption can pull a cell's index below √ε∞.", "check_against_measurements": {"summary": "Against measurements on deposited films, at their measured densities, this method's mean error, and its root-mean-square error in a change, were: Young's modulus 15% high and 31% (9 cases, and 4 with no value); index 31% high and 76% (10 cases, and 7 with no value); dielectric constant κ 4% low and 23% (13 cases, and 1 with no value). Over amorphous materials of all sorts, they were 1% high and 2% for 50 bond lengths, and 1% high and 13% for 53 coordination numbers. The index did no better than predicting no change. No formation energy or thermal conductivity was compared.", "properties": {"Young's modulus": {"bar": "missed, with an error in a change of 31%, against a bar of 22% and 143% for predicting no change", "least_change_taken_as_resolved": "37%"}, "dielectric constant κ": {"bar": "missed, with an error in a change of 23%, against a bar of 15% and 40% for predicting no change", "least_change_taken_as_resolved": "27%"}, "mean bond length": {"bar": "missed, with an error in a change of 2.7% among films, against a bar of 2% and 22% for predicting no change", "least_change_taken_as_resolved": "4%"}, "mean coordination number": {"bar": "missed, with an error in a change of 13% (15% among films), against a bar of 10% and 69% for predicting no change", "least_change_taken_as_resolved": "17%"}}, "failed": {"refractive index": "an error in a change of 76%, against a bar of 3.5% and 18% for predicting no change"}}, "atoms_in_the_cell": {"N": 44, "Si": 56}, "density_g_per_cm3": 2.637, "youngs_modulus_gpa": 195.59, "mean_coordination": 3.52, "mean_bond_length_angstrom": 1.913, "formation_energy_ev_per_atom": -0.705, "pressure_gpa": -6.968, "static_dielectric_constant": 10.988, "refractive_index": 2.893, "bulk_modulus_gpa": 115.988, "shear_modulus_gpa": 80.229, "electronic_dielectric_constant": 6.939, "hse06_gap_between_levels_at_gamma_ev": 1.441, "failures": [], "structure_from_the_learned_potential": {"cubic_cell_side_angstrom": 11.129, "positions_angstrom": {"N": [[6.701, 6.841, 9.3], [5.802, 9.485, 9.536], [0.259, 5.514, 1.797], [4.37, 7.27, 10.873], [4.627, 6.889, 5.524], [3.183, 9.774, 10.758], [6.654, 1.672, 8.297], [10.394, 9.83, 2.957], [6.508, 0.38, 2.624], [4.295, 2.579, 4.749], [8.46, 4.894, 1.78], [4.597, 2.717, 1.818], [7.698, 4.391, 10.091], [7.898, 9.624, 4.372], [4.787, 5.037, 3.409], [8.953, 2.049, 9.793], [5.284, 9.395, 4.308], [8.4, 9.524, 1.501], [8.199, 10.701, 6.993], [6.183, 0.596, 5.529], [3.023, 5.28, 1.378], [0.316, 10.174, 0.283], [6.492, 8.598, 6.895], [5.501, 9.386, 1.248], [9.643, 2.744, 3.377], [4.733, 5.316, 8.592], [10.057, 6.987, 0.204], [2.143, 3.365, 3.141], [8.37, 2.354, 6.002], [8.172, 4.384, 7.759], [9.523, 0.878, 1.173], [5.681, 5.022, 0.478], [7.1, 0.219, 10.945], [8.635, 4.9, 4.737], [4.434, 0.693, 9.3], [9.223, 7.202, 3.067], [1.768, 7.709, 0.81], [6.796, 3.186, 3.487], [7.255, 2.608, 0.942], [6.081, 4.424, 5.957], [8.663, 8.809, 8.994], [3.964, 7.576, 2.644], [1.089, 5.623, 10.026], [2.147, 5.986, 3.984]], "Si": [[9.591, 7.301, 9.586], [0.853, 6.36, 5.101], [2.951, 2.099, 2.093], [3.165, 9.495, 7.047], [10.857, 11.004, 4.164], [0.607, 6.472, 0.353], [5.353, 6.057, 10.103], [9.612, 6.398, 4.595], [7.287, 4.306, 0.593], [1.739, 4.988, 2.594], [9.701, 1.81, 4.888], [2.595, 3.079, 4.796], [10.617, 1.787, 2.255], [7.836, 4.103, 6.099], [5.063, 8.541, 5.892], [1.042, 1.634, 5.81], [9.514, 7.594, 6.511], [4.77, 1.907, 8.076], [7.946, 9.181, 6.073], [4.795, 5.482, 6.715], [10.897, 9.508, 6.335], [3.312, 6.971, 1.114], [1.594, 3.917, 9.843], [0.532, 2.704, 7.897], [2.675, 4.502, 6.61], [1.833, 9.462, 0.794], [6.908, 8.443, 8.661], [10.234, 1.134, 8.978], [8.383, 3.942, 3.277], [0.821, 0.438, 10.354], [9.465, 10.202, 8.093], [4.552, 4.496, 1.73], [2.617, 11.009, 5.3], [2.747, 10.781, 2.79], [4.542, 1.208, 5.781], [3.888, 6.424, 3.976], [1.412, 7.952, 6.868], [8.02, 5.704, 8.995], [5.48, 3.827, 4.426], [6.904, 10.374, 1.267], [1.236, 2.343, 0.528], [0.449, 6.549, 8.593], [3.644, 3.891, 8.634], [8.28, 1.48, 0.154], [7.406, 1.045, 6.673], [4.74, 8.956, 10.856], [6.217, 2.092, 2.247], [6.487, 10.664, 4.178], [4.528, 9.203, 2.752], [2.967, 10.772, 9.338], [8.899, 8.922, 3.085], [10.004, 10.357, 1.338], [7.898, 3.116, 8.95], [6.036, 0.119, 9.597], [9.674, 6.168, 1.716], [0.361, 4.888, 6.956]]}}, "structure_relaxed_by_dft": {"cubic_cell_side_angstrom": 11.129, "positions_angstrom": {"N": [[6.735, 6.85, 9.304], [5.808, 9.49, 9.558], [0.267, 5.523, 1.793], [4.391, 7.276, 10.881], [4.617, 6.913, 5.527], [3.184, 9.777, 10.771], [6.667, 1.661, 8.296], [10.37, 9.81, 2.962], [6.513, 0.387, 2.619], [4.305, 2.59, 4.738], [8.485, 4.879, 1.776], [4.601, 2.721, 1.808], [7.729, 4.402, 10.084], [7.871, 9.593, 4.355], [4.793, 5.048, 3.398], [8.952, 2.052, 9.801], [5.262, 9.423, 4.327], [8.391, 9.515, 1.496], [8.195, 10.667, 6.984], [6.192, 0.592, 5.531], [3.036, 5.29, 1.368], [0.308, 10.176, 0.279], [6.449, 8.635, 6.922], [5.489, 9.402, 1.26], [9.647, 2.725, 3.369], [4.759, 5.337, 8.591], [10.06, 7.004, 0.205], [2.169, 3.374, 3.128], [8.37, 2.348, 5.98], [8.178, 4.379, 7.751], [9.523, 0.874, 1.177], [5.71, 5.036, 0.484], [7.097, 0.228, 10.952], [8.643, 4.885, 4.726], [4.431, 0.664, 9.258], [9.215, 7.187, 3.07], [1.775, 7.718, 0.811], [6.796, 3.19, 3.478], [7.257, 2.615, 0.936], [6.085, 4.453, 5.95], [8.663, 8.84, 9.048], [3.96, 7.593, 2.646], [1.093, 5.621, 10.038], [2.157, 5.979, 3.972]], "Si": [[9.594, 7.324, 9.596], [0.848, 6.349, 5.076], [2.956, 2.107, 2.081], [3.106, 9.511, 7.028], [10.689, 10.898, 4.284], [0.612, 6.482, 0.355], [5.38, 6.069, 10.101], [9.611, 6.393, 4.604], [7.311, 4.31, 0.588], [1.753, 4.986, 2.575], [9.728, 1.809, 4.9], [2.607, 3.106, 4.796], [10.627, 1.788, 2.25], [7.841, 4.098, 6.089], [5.019, 8.584, 5.917], [1.02, 1.686, 5.765], [9.379, 7.507, 6.56], [4.799, 1.913, 8.075], [7.909, 9.134, 6.06], [4.807, 5.508, 6.709], [10.834, 9.38, 6.358], [3.321, 6.974, 1.112], [1.616, 3.921, 9.851], [0.53, 2.7, 7.897], [2.714, 4.508, 6.624], [1.823, 9.465, 0.808], [6.911, 8.459, 8.672], [10.215, 1.139, 8.972], [8.39, 3.927, 3.273], [0.814, 0.441, 10.343], [9.458, 10.193, 8.103], [4.566, 4.51, 1.722], [2.598, 11.048, 5.286], [2.762, 10.795, 2.769], [4.56, 1.219, 5.774], [3.895, 6.431, 3.968], [1.41, 7.916, 6.852], [8.056, 5.71, 8.973], [5.488, 3.843, 4.419], [6.901, 10.373, 1.263], [1.236, 2.339, 0.523], [0.464, 6.53, 8.594], [3.695, 3.904, 8.65], [8.278, 1.481, 0.16], [7.426, 1.029, 6.669], [4.751, 8.964, 10.864], [6.22, 2.097, 2.237], [6.487, 10.668, 4.172], [4.519, 9.224, 2.765], [2.959, 10.753, 9.333], [8.873, 8.893, 3.074], [9.996, 10.344, 1.337], [7.901, 3.118, 8.949], [6.039, 0.114, 9.604], [9.685, 6.167, 1.715], [0.415, 4.898, 6.96]]}}, "run_times": ["melt and quenches on learned NEPs in LAMMPS, and an anneal on PET-MAD-S 1.6, 6 runs (100 atoms): 2,370 to 2,580 s each on 4 vCPUs (Intel Xeon).", "r²SCAN+rVV10 relaxation in VASP, 6 runs (100 atoms): 295 to 1,048 s each on 16 vCPUs (AMD EPYC, Intel Xeon).", "r²SCAN response to a field in VASP, 4 runs (100 atoms): 718 to 1,931 s each on 16 vCPUs (AMD EPYC, Intel Xeon).", "r²SCAN+rVV10 force constants in VASP, 3 runs (100 atoms): 451 to 1,068 s each on 16 vCPUs (AMD EPYC, Intel Xeon).", "r²SCAN+rVV10 elastic constants in VASP, 6 runs (100 atoms): 602 to 1,130 s each on 16 vCPUs (AMD EPYC, Intel Xeon).", "HSE06 levels in VASP, 4 runs (100 atoms): 103 to 436 s each on 16 vCPUs (AMD EPYC).", "r²SCAN optical spectrum in VASP, 4 runs (100 atoms): 268 to 978 s each on 16 vCPUs (AMD EPYC, Intel Xeon).", "r²SCAN response to a field in VASP (again, by damped steps, as the Born charges had missed their sum rule), 2 runs (100 atoms): 1,747 to 3,431 s each on 16 vCPUs (AMD EPYC).", "r²SCAN+rVV10 force constants in VASP, with no result: 230 s on 16 vCPUs (Intel Xeon)."]}